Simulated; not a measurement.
{"series": "the In vacancy in a stack of In₀.₅Al₀.₅As on In₀.₅Ga₀.₅As(001), by its depth at interface 1, the (001) interface of In₀.₅Ga₀.₅As under In₀.₅Al₀.₅As", "what_changes": "its depth, and with it the local bonds and strain, and the potential of any built-in field, which in a glass is an accident of this small cell", "about": "These values are gathered from the members' own records, and the series may have further members that aren't given here. A pair of members is compared in the methods that have both. The methods disagree on it if two put it in opposite orders, each by more than any stated margin, and it's otherwise too close to tell if one is within that margin. Signs are counted likewise. A percentage is null where the mean size is within the margin. Agreement between methods doesn't show that they're right.", "quantities": [{"quantity": "the level +3/+2, in eV over the valence edge of In₀.₅Ga₀.₅As", "methods_and_checks": ["Plane-wave PAW DFT, with waves that fade out about a cutoff of 510 eV and end at 561, the one k-point (¼, ¼, ¼) and 0.01 eV of Gaussian smearing. The meta-GGA r²SCAN and the screened hybrid HSE06 each relaxed all the atoms, at a fixed lattice. Each cell is a periodic stack of 200 to 350 atoms or so, and a charge's images are corrected for in a model of layered dielectrics. Each charge has the lowest form that a search found near that site with the charge kept at the defect. Where a level lies outside the stack's gap, one of its charges is only metastable, and may lie several eV over a form that gives its carrier to the bands. A layer's band edges are calculated apart, in the same functional on a k-mesh, and lined up by the potential at its inner atoms. They are the bulk material's, and lack a thin layer's confinement, though a monolayer's are those of the lone sheet. A crystal's have r²SCAN's shift from spin–orbit coupling, which nothing else has, and a glass's lie in the tails of its bands. Against 10 measured levels of dangling bonds at Si and SiC under SiO₂, HSE06 was 0.58 eV off on average (28% of the gap). That failed our check, as it did no better between like cases than predicting no change. On Si its +1/0 levels were on average 0.31 eV too low (28%), and its 0/−1 levels 0.13 eV too high (12%). On SiC those of a C adatom over a second-layer C, which may not be the measured centre, were 2.01 eV too high (62%). Against 46 measured levels of main-group defects in bulk crystals, placed in the middle of such stacks' channels, HSE06 gave a value for 43, and was 0.13 eV off on average (7% of the gap). That missed our marks, but beat predicting no change between like cases. Against 24 measured levels of transition metals placed likewise, HSE06 was 0.18 eV off on average (13% of the gap). That passed our check. Against 7 measured valence offsets of heterojunctions, HSE06 was 0.12 eV off on average (23% of their size). That missed our marks, but beat predicting no change between like cases. HSE06's isotropic hyperfine couplings were a median of 22% from 9 measured ones. That missed our marks, but beat predicting no change between like cases."], "members": [{"member": "8.1 Å into the In₀.₅Ga₀.₅As from interface 1, the (001) interface of In₀.₅Ga₀.₅As under In₀.₅Al₀.₅As (at In60, which was bonded to four As)", "note": "In HSE06 these two charges are never the lowest together. In HSE06's charge +3, +2, +1 and 0 a neighbouring As has moved into the vacant site and left its own, which makes another defect. So a level between such a charge and another joins two different defects. A cell of twice the area moves HSE06's energy of charge +1 by +0.16 eV, so the values aren't converged to better than that.", "HISS": 0.43, "TASK": 0.1, "r²SCAN": -0.01}, {"member": "5.1 Å into the In₀.₅Ga₀.₅As from interface 1, the (001) interface of In₀.₅Ga₀.₅As under In₀.₅Al₀.₅As (at In76, which was bonded to four As)", "note": "In HSE06 these two charges are never the lowest together. In HSE06's charge +3, +2, +1 and 0 a neighbouring As has moved into the vacant site and left its own, which makes another defect. So a level between such a charge and another joins two different defects. A cell of twice the area moves HSE06's energy of charge +1 by +0.16 eV, so the values aren't converged to better than that.", "HSE06": 0.26, "HISS": 0.44, "r²SCAN": 0.01}, {"member": "2.2 Å into the In₀.₅Ga₀.₅As from interface 1, the (001) interface of In₀.₅Ga₀.₅As under In₀.₅Al₀.₅As (at In92, which was bonded to four As)", "note": "In HSE06 these two charges are never the lowest together. In HSE06's charge +3, +2, +1 and 0 a neighbouring As has moved into the vacant site and left its own, which makes another defect. So a level between such a charge and another joins two different defects. In charge 0 the atoms ended in different forms in HSE06 and r²SCAN, so part of their difference is one of structure.", "HSE06": 0.34, "HISS": 0.51, "r²SCAN": 0.08}]}, {"quantity": "the level +3/+1, in eV over the valence edge of In₀.₅Ga₀.₅As", "methods_and_checks": ["Plane-wave PAW DFT, with waves that fade out about a cutoff of 510 eV and end at 561, the one k-point (¼, ¼, ¼) and 0.01 eV of Gaussian smearing. The meta-GGA r²SCAN and the screened hybrid HSE06 each relaxed all the atoms, at a fixed lattice. Each cell is a periodic stack of 200 to 350 atoms or so, and a charge's images are corrected for in a model of layered dielectrics. Each charge has the lowest form that a search found near that site with the charge kept at the defect. Where a level lies outside the stack's gap, one of its charges is only metastable, and may lie several eV over a form that gives its carrier to the bands. A layer's band edges are calculated apart, in the same functional on a k-mesh, and lined up by the potential at its inner atoms. They are the bulk material's, and lack a thin layer's confinement, though a monolayer's are those of the lone sheet. A crystal's have r²SCAN's shift from spin–orbit coupling, which nothing else has, and a glass's lie in the tails of its bands. Against 10 measured levels of dangling bonds at Si and SiC under SiO₂, HSE06 was 0.58 eV off on average (28% of the gap). That failed our check, as it did no better between like cases than predicting no change. On Si its +1/0 levels were on average 0.31 eV too low (28%), and its 0/−1 levels 0.13 eV too high (12%). On SiC those of a C adatom over a second-layer C, which may not be the measured centre, were 2.01 eV too high (62%). Against 46 measured levels of main-group defects in bulk crystals, placed in the middle of such stacks' channels, HSE06 gave a value for 43, and was 0.13 eV off on average (7% of the gap). That missed our marks, but beat predicting no change between like cases. Against 24 measured levels of transition metals placed likewise, HSE06 was 0.18 eV off on average (13% of the gap). That passed our check. Against 7 measured valence offsets of heterojunctions, HSE06 was 0.12 eV off on average (23% of their size). That missed our marks, but beat predicting no change between like cases. HSE06's isotropic hyperfine couplings were a median of 22% from 9 measured ones. That missed our marks, but beat predicting no change between like cases."], "members": [{"member": "8.1 Å into the In₀.₅Ga₀.₅As from interface 1, the (001) interface of In₀.₅Ga₀.₅As under In₀.₅Al₀.₅As (at In60, which was bonded to four As)", "note": "In HSE06's charge +3, +2, +1 and 0 a neighbouring As has moved into the vacant site and left its own, which makes another defect. So a level between such a charge and another joins two different defects. A cell of twice the area moves HSE06's energy of charge +1 by +0.16 eV, so the values aren't converged to better than that.", "HSE06": 0.01, "HISS": 0.22, "TASK": -0.13, "r²SCAN": -0.21}, {"member": "5.1 Å into the In₀.₅Ga₀.₅As from interface 1, the (001) interface of In₀.₅Ga₀.₅As under In₀.₅Al₀.₅As (at In76, which was bonded to four As)", "note": "In HSE06's charge +3, +2, +1 and 0 a neighbouring As has moved into the vacant site and left its own, which makes another defect. So a level between such a charge and another joins two different defects. A cell of twice the area moves HSE06's energy of charge +1 by +0.16 eV, so the values aren't converged to better than that.", "HSE06": 0.01, "HISS": 0.22, "TASK": -0.13, "r²SCAN": -0.21}, {"member": "2.2 Å into the In₀.₅Ga₀.₅As from interface 1, the (001) interface of In₀.₅Ga₀.₅As under In₀.₅Al₀.₅As (at In92, which was bonded to four As)", "note": "In HSE06's charge +3, +2, +1 and 0 a neighbouring As has moved into the vacant site and left its own, which makes another defect. So a level between such a charge and another joins two different defects. In charge 0 the atoms ended in different forms in HSE06 and r²SCAN, so part of their difference is one of structure.", "HSE06": 0.11, "HISS": 0.31, "TASK": -0.06, "r²SCAN": -0.11}], "agreement": {"margin": 0.05, "HISS against HSE06": {"on_each_member's_sign": {"agree": 1, "disagree": 0, "too_close_to_tell": 2}, "on_each_pair's_order": {"agree": 2, "disagree": 0, "too_close_to_tell": 1}, "mean_difference": 0.207, "mean_absolute_difference_as_percent_of_the_mean_size": null, "mean_absolute_difference_in_changes_between_members_as_percent_of_their_mean_size": 10.0}, "TASK against HSE06": {"on_each_member's_sign": {"agree": 0, "disagree": 1, "too_close_to_tell": 2}, "on_each_pair's_order": {"agree": 2, "disagree": 0, "too_close_to_tell": 1}, "mean_difference": -0.15, "mean_absolute_difference_as_percent_of_the_mean_size": null, "mean_absolute_difference_in_changes_between_members_as_percent_of_their_mean_size": 30.0}, "r²SCAN against HSE06": {"on_each_member's_sign": {"agree": 0, "disagree": 1, "too_close_to_tell": 2}, "on_each_pair's_order": {"agree": 2, "disagree": 0, "too_close_to_tell": 1}, "mean_difference": -0.22, "mean_absolute_difference_as_percent_of_the_mean_size": null, "mean_absolute_difference_in_changes_between_members_as_percent_of_their_mean_size": 0.0}}}, {"quantity": "the level +2/+1, in eV over the valence edge of In₀.₅Ga₀.₅As", "methods_and_checks": ["Plane-wave PAW DFT, with waves that fade out about a cutoff of 510 eV and end at 561, the one k-point (¼, ¼, ¼) and 0.01 eV of Gaussian smearing. The meta-GGA r²SCAN and the screened hybrid HSE06 each relaxed all the atoms, at a fixed lattice. Each cell is a periodic stack of 200 to 350 atoms or so, and a charge's images are corrected for in a model of layered dielectrics. Each charge has the lowest form that a search found near that site with the charge kept at the defect. Where a level lies outside the stack's gap, one of its charges is only metastable, and may lie several eV over a form that gives its carrier to the bands. A layer's band edges are calculated apart, in the same functional on a k-mesh, and lined up by the potential at its inner atoms. They are the bulk material's, and lack a thin layer's confinement, though a monolayer's are those of the lone sheet. A crystal's have r²SCAN's shift from spin–orbit coupling, which nothing else has, and a glass's lie in the tails of its bands. Against 10 measured levels of dangling bonds at Si and SiC under SiO₂, HSE06 was 0.58 eV off on average (28% of the gap). That failed our check, as it did no better between like cases than predicting no change. On Si its +1/0 levels were on average 0.31 eV too low (28%), and its 0/−1 levels 0.13 eV too high (12%). On SiC those of a C adatom over a second-layer C, which may not be the measured centre, were 2.01 eV too high (62%). Against 46 measured levels of main-group defects in bulk crystals, placed in the middle of such stacks' channels, HSE06 gave a value for 43, and was 0.13 eV off on average (7% of the gap). That missed our marks, but beat predicting no change between like cases. Against 24 measured levels of transition metals placed likewise, HSE06 was 0.18 eV off on average (13% of the gap). That passed our check. Against 7 measured valence offsets of heterojunctions, HSE06 was 0.12 eV off on average (23% of their size). That missed our marks, but beat predicting no change between like cases. HSE06's isotropic hyperfine couplings were a median of 22% from 9 measured ones. That missed our marks, but beat predicting no change between like cases."], "members": [{"member": "8.1 Å into the In₀.₅Ga₀.₅As from interface 1, the (001) interface of In₀.₅Ga₀.₅As under In₀.₅Al₀.₅As (at In60, which was bonded to four As)", "note": "In HSE06 these two charges are never the lowest together. In HSE06's charge +3, +2, +1 and 0 a neighbouring As has moved into the vacant site and left its own, which makes another defect. So a level between such a charge and another joins two different defects. A cell of twice the area moves HSE06's energy of charge +1 by +0.16 eV, so the values aren't converged to better than that.", "HSE06": -0.23, "HISS": 0.01, "TASK": -0.36, "r²SCAN": -0.41}, {"member": "5.1 Å into the In₀.₅Ga₀.₅As from interface 1, the (001) interface of In₀.₅Ga₀.₅As under In₀.₅Al₀.₅As (at In76, which was bonded to four As)", "note": "In HSE06 these two charges are never the lowest together. In HSE06's charge +3, +2, +1 and 0 a neighbouring As has moved into the vacant site and left its own, which makes another defect. So a level between such a charge and another joins two different defects. A cell of twice the area moves HSE06's energy of charge +1 by +0.16 eV, so the values aren't converged to better than that.", "HISS": 0.01, "TASK": -0.37, "r²SCAN": -0.42}, {"member": "2.2 Å into the In₀.₅Ga₀.₅As from interface 1, the (001) interface of In₀.₅Ga₀.₅As under In₀.₅Al₀.₅As (at In92, which was bonded to four As)", "note": "In HSE06 these two charges are never the lowest together. In HSE06's charge +3, +2, +1 and 0 a neighbouring As has moved into the vacant site and left its own, which makes another defect. So a level between such a charge and another joins two different defects. In charge 0 the atoms ended in different forms in HSE06 and r²SCAN, so part of their difference is one of structure.", "HISS": 0.11, "TASK": -0.25, "r²SCAN": -0.3}]}, {"quantity": "the level +1/0, in eV over the valence edge of In₀.₅Ga₀.₅As", "methods_and_checks": ["Plane-wave PAW DFT, with waves that fade out about a cutoff of 510 eV and end at 561, the one k-point (¼, ¼, ¼) and 0.01 eV of Gaussian smearing. The meta-GGA r²SCAN and the screened hybrid HSE06 each relaxed all the atoms, at a fixed lattice. Each cell is a periodic stack of 200 to 350 atoms or so, and a charge's images are corrected for in a model of layered dielectrics. Each charge has the lowest form that a search found near that site with the charge kept at the defect. Where a level lies outside the stack's gap, one of its charges is only metastable, and may lie several eV over a form that gives its carrier to the bands. A layer's band edges are calculated apart, in the same functional on a k-mesh, and lined up by the potential at its inner atoms. They are the bulk material's, and lack a thin layer's confinement, though a monolayer's are those of the lone sheet. A crystal's have r²SCAN's shift from spin–orbit coupling, which nothing else has, and a glass's lie in the tails of its bands. Against 10 measured levels of dangling bonds at Si and SiC under SiO₂, HSE06 was 0.58 eV off on average (28% of the gap). That failed our check, as it did no better between like cases than predicting no change. On Si its +1/0 levels were on average 0.31 eV too low (28%), and its 0/−1 levels 0.13 eV too high (12%). On SiC those of a C adatom over a second-layer C, which may not be the measured centre, were 2.01 eV too high (62%). Against 46 measured levels of main-group defects in bulk crystals, placed in the middle of such stacks' channels, HSE06 gave a value for 43, and was 0.13 eV off on average (7% of the gap). That missed our marks, but beat predicting no change between like cases. Against 24 measured levels of transition metals placed likewise, HSE06 was 0.18 eV off on average (13% of the gap). That passed our check. Against 7 measured valence offsets of heterojunctions, HSE06 was 0.12 eV off on average (23% of their size). That missed our marks, but beat predicting no change between like cases. HSE06's isotropic hyperfine couplings were a median of 22% from 9 measured ones. That missed our marks, but beat predicting no change between like cases."], "members": [{"member": "8.1 Å into the In₀.₅Ga₀.₅As from interface 1, the (001) interface of In₀.₅Ga₀.₅As under In₀.₅Al₀.₅As (at In60, which was bonded to four As)", "note": "In HSE06 these two charges are never the lowest together. In HSE06's charge +3, +2, +1 and 0 a neighbouring As has moved into the vacant site and left its own, which makes another defect. So a level between such a charge and another joins two different defects. A cell of twice the area moves HSE06's energy of charge +1 by +0.16 eV, so the values aren't converged to better than that.", "HISS": 1.02, "TASK": 0.71, "r²SCAN": 0.5}, {"member": "5.1 Å into the In₀.₅Ga₀.₅As from interface 1, the (001) interface of In₀.₅Ga₀.₅As under In₀.₅Al₀.₅As (at In76, which was bonded to four As)", "note": "In HSE06 these two charges are never the lowest together. In HSE06's charge +3, +2, +1 and 0 a neighbouring As has moved into the vacant site and left its own, which makes another defect. So a level between such a charge and another joins two different defects. A cell of twice the area moves HSE06's energy of charge +1 by +0.16 eV, so the values aren't converged to better than that.", "HSE06": 0.8, "HISS": 1.04, "TASK": 0.73, "r²SCAN": 0.52}, {"member": "2.2 Å into the In₀.₅Ga₀.₅As from interface 1, the (001) interface of In₀.₅Ga₀.₅As under In₀.₅Al₀.₅As (at In92, which was bonded to four As)", "note": "In HSE06 these two charges are never the lowest together. In HSE06's charge +3, +2, +1 and 0 a neighbouring As has moved into the vacant site and left its own, which makes another defect. So a level between such a charge and another joins two different defects. In charge 0 the atoms ended in different forms in HSE06 and r²SCAN, so part of their difference is one of structure.", "HSE06": 0.76, "HISS": 0.98, "TASK": 0.68, "r²SCAN": 0.45}, {"member": "0.7 Å into the In₀.₅Al₀.₅As from interface 1, the (001) interface of In₀.₅Ga₀.₅As under In₀.₅Al₀.₅As (at In106, which was bonded to four As)", "note": "In HSE06 these two charges are never the lowest together. In HSE06's charge +1 and 0 a neighbouring As has moved into the vacant site and left its own, which makes another defect. So a level between such a charge and another joins two different defects. In charge 0 the atoms ended in different forms in HSE06 and r²SCAN, so part of their difference is one of structure.", "HSE06": 0.75, "HISS": 0.96, "TASK": 0.67, "r²SCAN": 0.36}, {"member": "3.7 Å into the In₀.₅Al₀.₅As from interface 1, the (001) interface of In₀.₅Ga₀.₅As under In₀.₅Al₀.₅As (at In121, which was bonded to four As)", "note": "In HSE06 these two charges are never the lowest together. In HSE06's charge +1 a neighbouring As has moved into the vacant site and left its own, which makes another defect. So a level between such a charge and another joins two different defects."}, {"member": "6.6 Å into the In₀.₅Al₀.₅As from interface 1, the (001) interface of In₀.₅Ga₀.₅As under In₀.₅Al₀.₅As (at In138, which was bonded to four As)", "note": "In HSE06 these two charges are never the lowest together. In HSE06's charge +1 a neighbouring As has moved into the vacant site and left its own, which makes another defect. So a level between such a charge and another joins two different defects."}]}, {"quantity": "the level +1/−2, in eV over the valence edge of In₀.₅Ga₀.₅As", "methods_and_checks": ["Plane-wave PAW DFT, with waves that fade out about a cutoff of 510 eV and end at 561, the one k-point (¼, ¼, ¼) and 0.01 eV of Gaussian smearing. The meta-GGA r²SCAN and the screened hybrid HSE06 each relaxed all the atoms, at a fixed lattice. Each cell is a periodic stack of 200 to 350 atoms or so, and a charge's images are corrected for in a model of layered dielectrics. Each charge has the lowest form that a search found near that site with the charge kept at the defect. Where a level lies outside the stack's gap, one of its charges is only metastable, and may lie several eV over a form that gives its carrier to the bands. A layer's band edges are calculated apart, in the same functional on a k-mesh, and lined up by the potential at its inner atoms. They are the bulk material's, and lack a thin layer's confinement, though a monolayer's are those of the lone sheet. A crystal's have r²SCAN's shift from spin–orbit coupling, which nothing else has, and a glass's lie in the tails of its bands. Against 10 measured levels of dangling bonds at Si and SiC under SiO₂, HSE06 was 0.58 eV off on average (28% of the gap). That failed our check, as it did no better between like cases than predicting no change. On Si its +1/0 levels were on average 0.31 eV too low (28%), and its 0/−1 levels 0.13 eV too high (12%). On SiC those of a C adatom over a second-layer C, which may not be the measured centre, were 2.01 eV too high (62%). Against 46 measured levels of main-group defects in bulk crystals, placed in the middle of such stacks' channels, HSE06 gave a value for 43, and was 0.13 eV off on average (7% of the gap). That missed our marks, but beat predicting no change between like cases. Against 24 measured levels of transition metals placed likewise, HSE06 was 0.18 eV off on average (13% of the gap). That passed our check. Against 7 measured valence offsets of heterojunctions, HSE06 was 0.12 eV off on average (23% of their size). That missed our marks, but beat predicting no change between like cases. HSE06's isotropic hyperfine couplings were a median of 22% from 9 measured ones. That missed our marks, but beat predicting no change between like cases."], "members": [{"member": "8.1 Å into the In₀.₅Ga₀.₅As from interface 1, the (001) interface of In₀.₅Ga₀.₅As under In₀.₅Al₀.₅As (at In60, which was bonded to four As)", "note": "In HSE06's charge +3, +2, +1 and 0 a neighbouring As has moved into the vacant site and left its own, which makes another defect. So a level between such a charge and another joins two different defects. A cell of twice the area moves HSE06's energy of charge +1 by +0.16 eV, so the values aren't converged to better than that.", "HSE06": 0.49, "HISS": 0.62, "TASK": 0.31, "r²SCAN": 0.23}, {"member": "5.1 Å into the In₀.₅Ga₀.₅As from interface 1, the (001) interface of In₀.₅Ga₀.₅As under In₀.₅Al₀.₅As (at In76, which was bonded to four As)", "note": "In HSE06's charge +3, +2, +1 and 0 a neighbouring As has moved into the vacant site and left its own, which makes another defect. So a level between such a charge and another joins two different defects. A cell of twice the area moves HSE06's energy of charge +1 by +0.16 eV, so the values aren't converged to better than that.", "HSE06": 0.49, "HISS": 0.62, "TASK": 0.31, "r²SCAN": 0.23}, {"member": "2.2 Å into the In₀.₅Ga₀.₅As from interface 1, the (001) interface of In₀.₅Ga₀.₅As under In₀.₅Al₀.₅As (at In92, which was bonded to four As)", "note": "In HSE06's charge +3, +2, +1 and 0 a neighbouring As has moved into the vacant site and left its own, which makes another defect. So a level between such a charge and another joins two different defects. In charge 0 the atoms ended in different forms in HSE06 and r²SCAN, so part of their difference is one of structure.", "HSE06": 0.43, "HISS": 0.56, "TASK": 0.26, "r²SCAN": 0.16}, {"member": "0.7 Å into the In₀.₅Al₀.₅As from interface 1, the (001) interface of In₀.₅Ga₀.₅As under In₀.₅Al₀.₅As (at In106, which was bonded to four As)", "note": "In HSE06's charge +1 and 0 a neighbouring As has moved into the vacant site and left its own, which makes another defect. So a level between such a charge and another joins two different defects. In charge 0 the atoms ended in different forms in HSE06 and r²SCAN, so part of their difference is one of structure.", "HSE06": 0.39, "HISS": 0.52, "TASK": 0.19, "r²SCAN": 0.13}], "agreement": {"margin": 0.05, "HISS against HSE06": {"on_each_member's_sign": {"agree": 4, "disagree": 0}, "on_each_pair's_order": {"agree": 4, "disagree": 0, "too_close_to_tell": 2}, "mean_difference": 0.13, "mean_absolute_difference_as_percent_of_the_mean_size": 28.9, "mean_absolute_difference_in_changes_between_members_as_percent_of_their_mean_size": 0.0}, "TASK against HSE06": {"on_each_member's_sign": {"agree": 4, "disagree": 0}, "on_each_pair's_order": {"agree": 2, "disagree": 0, "too_close_to_tell": 4}, "mean_difference": -0.182, "mean_absolute_difference_as_percent_of_the_mean_size": 40.6, "mean_absolute_difference_in_changes_between_members_as_percent_of_their_mean_size": 25.0}, "r²SCAN against HSE06": {"on_each_member's_sign": {"agree": 4, "disagree": 0}, "on_each_pair's_order": {"agree": 4, "disagree": 0, "too_close_to_tell": 2}, "mean_difference": -0.263, "mean_absolute_difference_as_percent_of_the_mean_size": 58.3, "mean_absolute_difference_in_changes_between_members_as_percent_of_their_mean_size": 8.3}}}, {"quantity": "the level 0/−1, in eV over the valence edge of In₀.₅Ga₀.₅As", "methods_and_checks": ["Plane-wave PAW DFT, with waves that fade out about a cutoff of 510 eV and end at 561, the one k-point (¼, ¼, ¼) and 0.01 eV of Gaussian smearing. The meta-GGA r²SCAN and the screened hybrid HSE06 each relaxed all the atoms, at a fixed lattice. Each cell is a periodic stack of 200 to 350 atoms or so, and a charge's images are corrected for in a model of layered dielectrics. Each charge has the lowest form that a search found near that site with the charge kept at the defect. Where a level lies outside the stack's gap, one of its charges is only metastable, and may lie several eV over a form that gives its carrier to the bands. A layer's band edges are calculated apart, in the same functional on a k-mesh, and lined up by the potential at its inner atoms. They are the bulk material's, and lack a thin layer's confinement, though a monolayer's are those of the lone sheet. A crystal's have r²SCAN's shift from spin–orbit coupling, which nothing else has, and a glass's lie in the tails of its bands. Against 10 measured levels of dangling bonds at Si and SiC under SiO₂, HSE06 was 0.58 eV off on average (28% of the gap). That failed our check, as it did no better between like cases than predicting no change. On Si its +1/0 levels were on average 0.31 eV too low (28%), and its 0/−1 levels 0.13 eV too high (12%). On SiC those of a C adatom over a second-layer C, which may not be the measured centre, were 2.01 eV too high (62%). Against 46 measured levels of main-group defects in bulk crystals, placed in the middle of such stacks' channels, HSE06 gave a value for 43, and was 0.13 eV off on average (7% of the gap). That missed our marks, but beat predicting no change between like cases. Against 24 measured levels of transition metals placed likewise, HSE06 was 0.18 eV off on average (13% of the gap). That passed our check. Against 7 measured valence offsets of heterojunctions, HSE06 was 0.12 eV off on average (23% of their size). That missed our marks, but beat predicting no change between like cases. HSE06's isotropic hyperfine couplings were a median of 22% from 9 measured ones. That missed our marks, but beat predicting no change between like cases."], "members": [{"member": "8.1 Å into the In₀.₅Ga₀.₅As from interface 1, the (001) interface of In₀.₅Ga₀.₅As under In₀.₅Al₀.₅As (at In60, which was bonded to four As)", "note": "In HSE06 these two charges are never the lowest together. In HSE06's charge +3, +2, +1 and 0 a neighbouring As has moved into the vacant site and left its own, which makes another defect. So a level between such a charge and another joins two different defects. A cell of twice the area moves HSE06's energy of charge +1 by +0.16 eV, so the values aren't converged to better than that.", "r²SCAN": -0.01}, {"member": "5.1 Å into the In₀.₅Ga₀.₅As from interface 1, the (001) interface of In₀.₅Ga₀.₅As under In₀.₅Al₀.₅As (at In76, which was bonded to four As)", "note": "In HSE06 these two charges are never the lowest together. In HSE06's charge +3, +2, +1 and 0 a neighbouring As has moved into the vacant site and left its own, which makes another defect. So a level between such a charge and another joins two different defects. A cell of twice the area moves HSE06's energy of charge +1 by +0.16 eV, so the values aren't converged to better than that.", "HSE06": 0.3, "HISS": 0.26, "r²SCAN": -0.04}, {"member": "2.2 Å into the In₀.₅Ga₀.₅As from interface 1, the (001) interface of In₀.₅Ga₀.₅As under In₀.₅Al₀.₅As (at In92, which was bonded to four As)", "note": "In HSE06 these two charges are never the lowest together. In HSE06's charge +3, +2, +1 and 0 a neighbouring As has moved into the vacant site and left its own, which makes another defect. So a level between such a charge and another joins two different defects. In charge 0 the atoms ended in different forms in HSE06 and r²SCAN, so part of their difference is one of structure."}, {"member": "0.7 Å into the In₀.₅Al₀.₅As from interface 1, the (001) interface of In₀.₅Ga₀.₅As under In₀.₅Al₀.₅As (at In106, which was bonded to four As)", "note": "In HSE06 these two charges are never the lowest together. In HSE06's charge +1 and 0 a neighbouring As has moved into the vacant site and left its own, which makes another defect. So a level between such a charge and another joins two different defects. In charge 0 the atoms ended in different forms in HSE06 and r²SCAN, so part of their difference is one of structure.", "HSE06": 0.04, "HISS": 0.04, "TASK": -0.42, "r²SCAN": -0.19}, {"member": "3.7 Å into the In₀.₅Al₀.₅As from interface 1, the (001) interface of In₀.₅Ga₀.₅As under In₀.₅Al₀.₅As (at In121, which was bonded to four As)", "note": "In HSE06 these two charges are never the lowest together. In HSE06's charge +1 a neighbouring As has moved into the vacant site and left its own, which makes another defect. So a level between such a charge and another joins two different defects.", "HSE06": -0.03, "HISS": 0.19, "r²SCAN": -0.2}, {"member": "6.6 Å into the In₀.₅Al₀.₅As from interface 1, the (001) interface of In₀.₅Ga₀.₅As under In₀.₅Al₀.₅As (at In138, which was bonded to four As)", "note": "In HSE06 these two charges are never the lowest together. In HSE06's charge +1 a neighbouring As has moved into the vacant site and left its own, which makes another defect. So a level between such a charge and another joins two different defects.", "HSE06": -0.03, "HISS": 0.19, "r²SCAN": -0.2}]}, {"quantity": "the level −1/−2, in eV over the valence edge of In₀.₅Ga₀.₅As", "methods_and_checks": ["Plane-wave PAW DFT, with waves that fade out about a cutoff of 510 eV and end at 561, the one k-point (¼, ¼, ¼) and 0.01 eV of Gaussian smearing. The meta-GGA r²SCAN and the screened hybrid HSE06 each relaxed all the atoms, at a fixed lattice. Each cell is a periodic stack of 200 to 350 atoms or so, and a charge's images are corrected for in a model of layered dielectrics. Each charge has the lowest form that a search found near that site with the charge kept at the defect. Where a level lies outside the stack's gap, one of its charges is only metastable, and may lie several eV over a form that gives its carrier to the bands. A layer's band edges are calculated apart, in the same functional on a k-mesh, and lined up by the potential at its inner atoms. They are the bulk material's, and lack a thin layer's confinement, though a monolayer's are those of the lone sheet. A crystal's have r²SCAN's shift from spin–orbit coupling, which nothing else has, and a glass's lie in the tails of its bands. Against 10 measured levels of dangling bonds at Si and SiC under SiO₂, HSE06 was 0.58 eV off on average (28% of the gap). That failed our check, as it did no better between like cases than predicting no change. On Si its +1/0 levels were on average 0.31 eV too low (28%), and its 0/−1 levels 0.13 eV too high (12%). On SiC those of a C adatom over a second-layer C, which may not be the measured centre, were 2.01 eV too high (62%). Against 46 measured levels of main-group defects in bulk crystals, placed in the middle of such stacks' channels, HSE06 gave a value for 43, and was 0.13 eV off on average (7% of the gap). That missed our marks, but beat predicting no change between like cases. Against 24 measured levels of transition metals placed likewise, HSE06 was 0.18 eV off on average (13% of the gap). That passed our check. Against 7 measured valence offsets of heterojunctions, HSE06 was 0.12 eV off on average (23% of their size). That missed our marks, but beat predicting no change between like cases. HSE06's isotropic hyperfine couplings were a median of 22% from 9 measured ones. That missed our marks, but beat predicting no change between like cases."], "members": [{"member": "8.1 Å into the In₀.₅Ga₀.₅As from interface 1, the (001) interface of In₀.₅Ga₀.₅As under In₀.₅Al₀.₅As (at In60, which was bonded to four As)", "note": "In HSE06 these two charges are never the lowest together. In HSE06's charge +3, +2, +1 and 0 a neighbouring As has moved into the vacant site and left its own, which makes another defect. So a level between such a charge and another joins two different defects. A cell of twice the area moves HSE06's energy of charge +1 by +0.16 eV, so the values aren't converged to better than that.", "HSE06": 0.36, "HISS": 0.55, "r²SCAN": 0.2}, {"member": "5.1 Å into the In₀.₅Ga₀.₅As from interface 1, the (001) interface of In₀.₅Ga₀.₅As under In₀.₅Al₀.₅As (at In76, which was bonded to four As)", "note": "In HSE06 these two charges are never the lowest together. In HSE06's charge +3, +2, +1 and 0 a neighbouring As has moved into the vacant site and left its own, which makes another defect. So a level between such a charge and another joins two different defects. A cell of twice the area moves HSE06's energy of charge +1 by +0.16 eV, so the values aren't converged to better than that.", "HSE06": 0.36, "HISS": 0.55, "r²SCAN": 0.2}, {"member": "2.2 Å into the In₀.₅Ga₀.₅As from interface 1, the (001) interface of In₀.₅Ga₀.₅As under In₀.₅Al₀.₅As (at In92, which was bonded to four As)", "note": "In HSE06 these two charges are never the lowest together. In HSE06's charge +3, +2, +1 and 0 a neighbouring As has moved into the vacant site and left its own, which makes another defect. So a level between such a charge and another joins two different defects. In charge 0 the atoms ended in different forms in HSE06 and r²SCAN, so part of their difference is one of structure.", "HSE06": 0.37, "HISS": 0.57, "TASK": 0.34, "r²SCAN": 0.21}, {"member": "0.7 Å into the In₀.₅Al₀.₅As from interface 1, the (001) interface of In₀.₅Ga₀.₅As under In₀.₅Al₀.₅As (at In106, which was bonded to four As)", "note": "In HSE06 these two charges are never the lowest together. In HSE06's charge +1 and 0 a neighbouring As has moved into the vacant site and left its own, which makes another defect. So a level between such a charge and another joins two different defects. In charge 0 the atoms ended in different forms in HSE06 and r²SCAN, so part of their difference is one of structure.", "HSE06": 0.38, "HISS": 0.56, "r²SCAN": 0.22}, {"member": "3.7 Å into the In₀.₅Al₀.₅As from interface 1, the (001) interface of In₀.₅Ga₀.₅As under In₀.₅Al₀.₅As (at In121, which was bonded to four As)", "note": "In HSE06's charge +1 a neighbouring As has moved into the vacant site and left its own, which makes another defect. So a level between such a charge and another joins two different defects.", "HSE06": 0.39, "HISS": 0.59, "TASK": 0.34, "r²SCAN": 0.23}, {"member": "6.6 Å into the In₀.₅Al₀.₅As from interface 1, the (001) interface of In₀.₅Ga₀.₅As under In₀.₅Al₀.₅As (at In138, which was bonded to four As)", "note": "In HSE06's charge +1 a neighbouring As has moved into the vacant site and left its own, which makes another defect. So a level between such a charge and another joins two different defects.", "HSE06": 0.39, "HISS": 0.59, "TASK": 0.34, "r²SCAN": 0.23}]}, {"quantity": "the level −2/−3, in eV over the valence edge of In₀.₅Ga₀.₅As", "methods_and_checks": ["Plane-wave PAW DFT, with waves that fade out about a cutoff of 510 eV and end at 561, the one k-point (¼, ¼, ¼) and 0.01 eV of Gaussian smearing. The meta-GGA r²SCAN and the screened hybrid HSE06 each relaxed all the atoms, at a fixed lattice. Each cell is a periodic stack of 200 to 350 atoms or so, and a charge's images are corrected for in a model of layered dielectrics. Each charge has the lowest form that a search found near that site with the charge kept at the defect. Where a level lies outside the stack's gap, one of its charges is only metastable, and may lie several eV over a form that gives its carrier to the bands. A layer's band edges are calculated apart, in the same functional on a k-mesh, and lined up by the potential at its inner atoms. They are the bulk material's, and lack a thin layer's confinement, though a monolayer's are those of the lone sheet. A crystal's have r²SCAN's shift from spin–orbit coupling, which nothing else has, and a glass's lie in the tails of its bands. Against 10 measured levels of dangling bonds at Si and SiC under SiO₂, HSE06 was 0.58 eV off on average (28% of the gap). That failed our check, as it did no better between like cases than predicting no change. On Si its +1/0 levels were on average 0.31 eV too low (28%), and its 0/−1 levels 0.13 eV too high (12%). On SiC those of a C adatom over a second-layer C, which may not be the measured centre, were 2.01 eV too high (62%). Against 46 measured levels of main-group defects in bulk crystals, placed in the middle of such stacks' channels, HSE06 gave a value for 43, and was 0.13 eV off on average (7% of the gap). That missed our marks, but beat predicting no change between like cases. Against 24 measured levels of transition metals placed likewise, HSE06 was 0.18 eV off on average (13% of the gap). That passed our check. Against 7 measured valence offsets of heterojunctions, HSE06 was 0.12 eV off on average (23% of their size). That missed our marks, but beat predicting no change between like cases. HSE06's isotropic hyperfine couplings were a median of 22% from 9 measured ones. That missed our marks, but beat predicting no change between like cases."], "members": [{"member": "8.1 Å into the In₀.₅Ga₀.₅As from interface 1, the (001) interface of In₀.₅Ga₀.₅As under In₀.₅Al₀.₅As (at In60, which was bonded to four As)", "note": "In HSE06's charge +3, +2, +1 and 0 a neighbouring As has moved into the vacant site and left its own, which makes another defect. So a level between such a charge and another joins two different defects. A cell of twice the area moves HSE06's energy of charge +1 by +0.16 eV, so the values aren't converged to better than that.", "HSE06": 0.6, "HISS": 0.82, "TASK": 0.59, "r²SCAN": 0.42}, {"member": "5.1 Å into the In₀.₅Ga₀.₅As from interface 1, the (001) interface of In₀.₅Ga₀.₅As under In₀.₅Al₀.₅As (at In76, which was bonded to four As)", "note": "In HSE06's charge +3, +2, +1 and 0 a neighbouring As has moved into the vacant site and left its own, which makes another defect. So a level between such a charge and another joins two different defects. A cell of twice the area moves HSE06's energy of charge +1 by +0.16 eV, so the values aren't converged to better than that.", "HSE06": 0.6, "HISS": 0.82, "TASK": 0.6, "r²SCAN": 0.43}, {"member": "2.2 Å into the In₀.₅Ga₀.₅As from interface 1, the (001) interface of In₀.₅Ga₀.₅As under In₀.₅Al₀.₅As (at In92, which was bonded to four As)", "note": "In HSE06's charge +3, +2, +1 and 0 a neighbouring As has moved into the vacant site and left its own, which makes another defect. So a level between such a charge and another joins two different defects. In charge 0 the atoms ended in different forms in HSE06 and r²SCAN, so part of their difference is one of structure.", "HSE06": 0.61, "HISS": 0.84, "TASK": 0.61, "r²SCAN": 0.43}, {"member": "0.7 Å into the In₀.₅Al₀.₅As from interface 1, the (001) interface of In₀.₅Ga₀.₅As under In₀.₅Al₀.₅As (at In106, which was bonded to four As)", "note": "In HSE06's charge +1 and 0 a neighbouring As has moved into the vacant site and left its own, which makes another defect. So a level between such a charge and another joins two different defects. In charge 0 the atoms ended in different forms in HSE06 and r²SCAN, so part of their difference is one of structure.", "HSE06": 0.63, "HISS": 0.85, "TASK": 0.62, "r²SCAN": 0.45}, {"member": "3.7 Å into the In₀.₅Al₀.₅As from interface 1, the (001) interface of In₀.₅Ga₀.₅As under In₀.₅Al₀.₅As (at In121, which was bonded to four As)", "note": "In HSE06's charge +1 a neighbouring As has moved into the vacant site and left its own, which makes another defect. So a level between such a charge and another joins two different defects.", "HSE06": 0.65, "HISS": 0.87, "TASK": 0.63, "r²SCAN": 0.47}, {"member": "6.6 Å into the In₀.₅Al₀.₅As from interface 1, the (001) interface of In₀.₅Ga₀.₅As under In₀.₅Al₀.₅As (at In138, which was bonded to four As)", "note": "In HSE06's charge +1 a neighbouring As has moved into the vacant site and left its own, which makes another defect. So a level between such a charge and another joins two different defects.", "HSE06": 0.65, "TASK": 0.64, "r²SCAN": 0.47}]}, {"quantity": "the formation energy of charge +3, in eV, with atoms exchanged with their elements and the Fermi level at the valence edge of In₀.₅Ga₀.₅As", "methods_and_checks": ["Plane-wave PAW DFT, with waves that fade out about a cutoff of 510 eV and end at 561, the one k-point (¼, ¼, ¼) and 0.01 eV of Gaussian smearing. The meta-GGA r²SCAN and the screened hybrid HSE06 each relaxed all the atoms, at a fixed lattice. Each cell is a periodic stack of 200 to 350 atoms or so, and a charge's images are corrected for in a model of layered dielectrics. Each charge has the lowest form that a search found near that site with the charge kept at the defect. Where a level lies outside the stack's gap, one of its charges is only metastable, and may lie several eV over a form that gives its carrier to the bands. A layer's band edges are calculated apart, in the same functional on a k-mesh, and lined up by the potential at its inner atoms. They are the bulk material's, and lack a thin layer's confinement, though a monolayer's are those of the lone sheet. A crystal's have r²SCAN's shift from spin–orbit coupling, which nothing else has, and a glass's lie in the tails of its bands. Against 10 measured levels of dangling bonds at Si and SiC under SiO₂, HSE06 was 0.58 eV off on average (28% of the gap). That failed our check, as it did no better between like cases than predicting no change. On Si its +1/0 levels were on average 0.31 eV too low (28%), and its 0/−1 levels 0.13 eV too high (12%). On SiC those of a C adatom over a second-layer C, which may not be the measured centre, were 2.01 eV too high (62%). Against 46 measured levels of main-group defects in bulk crystals, placed in the middle of such stacks' channels, HSE06 gave a value for 43, and was 0.13 eV off on average (7% of the gap). That missed our marks, but beat predicting no change between like cases. Against 24 measured levels of transition metals placed likewise, HSE06 was 0.18 eV off on average (13% of the gap). That passed our check. Against 7 measured valence offsets of heterojunctions, HSE06 was 0.12 eV off on average (23% of their size). That missed our marks, but beat predicting no change between like cases. HSE06's isotropic hyperfine couplings were a median of 22% from 9 measured ones. That missed our marks, but beat predicting no change between like cases."], "members": [{"member": "8.1 Å into the In₀.₅Ga₀.₅As from interface 1, the (001) interface of In₀.₅Ga₀.₅As under In₀.₅Al₀.₅As (at In60, which was bonded to four As)", "note": "In HSE06's charge +3, +2, +1 and 0 a neighbouring As has moved into the vacant site and left its own, which makes another defect. So a level between such a charge and another joins two different defects. A cell of twice the area moves HSE06's energy of charge +1 by +0.16 eV, so the values aren't converged to better than that.", "HSE06": 2.78, "HISS": 2.83, "r²SCAN": 3.46}, {"member": "5.1 Å into the In₀.₅Ga₀.₅As from interface 1, the (001) interface of In₀.₅Ga₀.₅As under In₀.₅Al₀.₅As (at In76, which was bonded to four As)", "note": "In HSE06's charge +3, +2, +1 and 0 a neighbouring As has moved into the vacant site and left its own, which makes another defect. So a level between such a charge and another joins two different defects. A cell of twice the area moves HSE06's energy of charge +1 by +0.16 eV, so the values aren't converged to better than that.", "HSE06": 2.78, "HISS": 2.84, "r²SCAN": 3.48}, {"member": "2.2 Å into the In₀.₅Ga₀.₅As from interface 1, the (001) interface of In₀.₅Ga₀.₅As under In₀.₅Al₀.₅As (at In92, which was bonded to four As)", "note": "In HSE06's charge +3, +2, +1 and 0 a neighbouring As has moved into the vacant site and left its own, which makes another defect. So a level between such a charge and another joins two different defects. In charge 0 the atoms ended in different forms in HSE06 and r²SCAN, so part of their difference is one of structure.", "HSE06": 2.83, "HISS": 2.89, "r²SCAN": 3.53}], "agreement": {"margin": 0.05, "all methods": {"on_each_member's_sign": {"agree": 3, "disagree": 0}, "on_each_pair's_order": {"agree": 0, "disagree": 0, "too_close_to_tell": 3}}, "HISS against HSE06": {"on_each_member's_sign": {"agree": 3, "disagree": 0}, "on_each_pair's_order": {"agree": 0, "disagree": 0, "too_close_to_tell": 3}, "mean_difference": 0.0567, "mean_absolute_difference_as_percent_of_the_mean_size": 2.0, "mean_absolute_difference_in_changes_between_members_as_percent_of_their_mean_size": null}, "r²SCAN against HSE06": {"on_each_member's_sign": {"agree": 3, "disagree": 0}, "on_each_pair's_order": {"agree": 0, "disagree": 0, "too_close_to_tell": 3}, "mean_difference": 0.693, "mean_absolute_difference_as_percent_of_the_mean_size": 24.8, "mean_absolute_difference_in_changes_between_members_as_percent_of_their_mean_size": null}}}, {"quantity": "the formation energy of charge +2, in eV, with atoms exchanged with their elements and the Fermi level at the valence edge of In₀.₅Ga₀.₅As", "methods_and_checks": ["Plane-wave PAW DFT, with waves that fade out about a cutoff of 510 eV and end at 561, the one k-point (¼, ¼, ¼) and 0.01 eV of Gaussian smearing. The meta-GGA r²SCAN and the screened hybrid HSE06 each relaxed all the atoms, at a fixed lattice. Each cell is a periodic stack of 200 to 350 atoms or so, and a charge's images are corrected for in a model of layered dielectrics. Each charge has the lowest form that a search found near that site with the charge kept at the defect. Where a level lies outside the stack's gap, one of its charges is only metastable, and may lie several eV over a form that gives its carrier to the bands. A layer's band edges are calculated apart, in the same functional on a k-mesh, and lined up by the potential at its inner atoms. They are the bulk material's, and lack a thin layer's confinement, though a monolayer's are those of the lone sheet. A crystal's have r²SCAN's shift from spin–orbit coupling, which nothing else has, and a glass's lie in the tails of its bands. Against 10 measured levels of dangling bonds at Si and SiC under SiO₂, HSE06 was 0.58 eV off on average (28% of the gap). That failed our check, as it did no better between like cases than predicting no change. On Si its +1/0 levels were on average 0.31 eV too low (28%), and its 0/−1 levels 0.13 eV too high (12%). On SiC those of a C adatom over a second-layer C, which may not be the measured centre, were 2.01 eV too high (62%). Against 46 measured levels of main-group defects in bulk crystals, placed in the middle of such stacks' channels, HSE06 gave a value for 43, and was 0.13 eV off on average (7% of the gap). That missed our marks, but beat predicting no change between like cases. Against 24 measured levels of transition metals placed likewise, HSE06 was 0.18 eV off on average (13% of the gap). That passed our check. Against 7 measured valence offsets of heterojunctions, HSE06 was 0.12 eV off on average (23% of their size). That missed our marks, but beat predicting no change between like cases. HSE06's isotropic hyperfine couplings were a median of 22% from 9 measured ones. That missed our marks, but beat predicting no change between like cases."], "members": [{"member": "8.1 Å into the In₀.₅Ga₀.₅As from interface 1, the (001) interface of In₀.₅Ga₀.₅As under In₀.₅Al₀.₅As (at In60, which was bonded to four As)", "note": "In HSE06's charge +3, +2, +1 and 0 a neighbouring As has moved into the vacant site and left its own, which makes another defect. So a level between such a charge and another joins two different defects. A cell of twice the area moves HSE06's energy of charge +1 by +0.16 eV, so the values aren't converged to better than that.", "HSE06": 3.02, "HISS": 3.26, "r²SCAN": 3.45}, {"member": "5.1 Å into the In₀.₅Ga₀.₅As from interface 1, the (001) interface of In₀.₅Ga₀.₅As under In₀.₅Al₀.₅As (at In76, which was bonded to four As)", "note": "In HSE06's charge +3, +2, +1 and 0 a neighbouring As has moved into the vacant site and left its own, which makes another defect. So a level between such a charge and another joins two different defects. A cell of twice the area moves HSE06's energy of charge +1 by +0.16 eV, so the values aren't converged to better than that.", "HSE06": 3.04, "HISS": 3.28, "r²SCAN": 3.48}, {"member": "2.2 Å into the In₀.₅Ga₀.₅As from interface 1, the (001) interface of In₀.₅Ga₀.₅As under In₀.₅Al₀.₅As (at In92, which was bonded to four As)", "note": "In HSE06's charge +3, +2, +1 and 0 a neighbouring As has moved into the vacant site and left its own, which makes another defect. So a level between such a charge and another joins two different defects. In charge 0 the atoms ended in different forms in HSE06 and r²SCAN, so part of their difference is one of structure.", "HSE06": 3.17, "HISS": 3.4, "r²SCAN": 3.61}], "agreement": {"margin": 0.05, "all methods": {"on_each_member's_sign": {"agree": 3, "disagree": 0}, "on_each_pair's_order": {"agree": 2, "disagree": 0, "too_close_to_tell": 1}}, "HISS against HSE06": {"on_each_member's_sign": {"agree": 3, "disagree": 0}, "on_each_pair's_order": {"agree": 2, "disagree": 0, "too_close_to_tell": 1}, "mean_difference": 0.237, "mean_absolute_difference_as_percent_of_the_mean_size": 7.7, "mean_absolute_difference_in_changes_between_members_as_percent_of_their_mean_size": 6.7}, "r²SCAN against HSE06": {"on_each_member's_sign": {"agree": 3, "disagree": 0}, "on_each_pair's_order": {"agree": 2, "disagree": 0, "too_close_to_tell": 1}, "mean_difference": 0.437, "mean_absolute_difference_as_percent_of_the_mean_size": 14.2, "mean_absolute_difference_in_changes_between_members_as_percent_of_their_mean_size": 6.7}}}, {"quantity": "the formation energy of charge +1, in eV, with atoms exchanged with their elements and the Fermi level at the valence edge of In₀.₅Ga₀.₅As", "methods_and_checks": ["Plane-wave PAW DFT, with waves that fade out about a cutoff of 510 eV and end at 561, the one k-point (¼, ¼, ¼) and 0.01 eV of Gaussian smearing. The meta-GGA r²SCAN and the screened hybrid HSE06 each relaxed all the atoms, at a fixed lattice. Each cell is a periodic stack of 200 to 350 atoms or so, and a charge's images are corrected for in a model of layered dielectrics. Each charge has the lowest form that a search found near that site with the charge kept at the defect. Where a level lies outside the stack's gap, one of its charges is only metastable, and may lie several eV over a form that gives its carrier to the bands. A layer's band edges are calculated apart, in the same functional on a k-mesh, and lined up by the potential at its inner atoms. They are the bulk material's, and lack a thin layer's confinement, though a monolayer's are those of the lone sheet. A crystal's have r²SCAN's shift from spin–orbit coupling, which nothing else has, and a glass's lie in the tails of its bands. Against 10 measured levels of dangling bonds at Si and SiC under SiO₂, HSE06 was 0.58 eV off on average (28% of the gap). That failed our check, as it did no better between like cases than predicting no change. On Si its +1/0 levels were on average 0.31 eV too low (28%), and its 0/−1 levels 0.13 eV too high (12%). On SiC those of a C adatom over a second-layer C, which may not be the measured centre, were 2.01 eV too high (62%). Against 46 measured levels of main-group defects in bulk crystals, placed in the middle of such stacks' channels, HSE06 gave a value for 43, and was 0.13 eV off on average (7% of the gap). That missed our marks, but beat predicting no change between like cases. Against 24 measured levels of transition metals placed likewise, HSE06 was 0.18 eV off on average (13% of the gap). That passed our check. Against 7 measured valence offsets of heterojunctions, HSE06 was 0.12 eV off on average (23% of their size). That missed our marks, but beat predicting no change between like cases. HSE06's isotropic hyperfine couplings were a median of 22% from 9 measured ones. That missed our marks, but beat predicting no change between like cases."], "members": [{"member": "8.1 Å into the In₀.₅Ga₀.₅As from interface 1, the (001) interface of In₀.₅Ga₀.₅As under In₀.₅Al₀.₅As (at In60, which was bonded to four As)", "note": "In HSE06's charge +3, +2, +1 and 0 a neighbouring As has moved into the vacant site and left its own, which makes another defect. So a level between such a charge and another joins two different defects. A cell of twice the area moves HSE06's energy of charge +1 by +0.16 eV, so the values aren't converged to better than that.", "HSE06": 2.79, "HISS": 3.27, "r²SCAN": 3.04}, {"member": "5.1 Å into the In₀.₅Ga₀.₅As from interface 1, the (001) interface of In₀.₅Ga₀.₅As under In₀.₅Al₀.₅As (at In76, which was bonded to four As)", "note": "In HSE06's charge +3, +2, +1 and 0 a neighbouring As has moved into the vacant site and left its own, which makes another defect. So a level between such a charge and another joins two different defects. A cell of twice the area moves HSE06's energy of charge +1 by +0.16 eV, so the values aren't converged to better than that.", "HSE06": 2.81, "HISS": 3.29, "r²SCAN": 3.06}, {"member": "2.2 Å into the In₀.₅Ga₀.₅As from interface 1, the (001) interface of In₀.₅Ga₀.₅As under In₀.₅Al₀.₅As (at In92, which was bonded to four As)", "note": "In HSE06's charge +3, +2, +1 and 0 a neighbouring As has moved into the vacant site and left its own, which makes another defect. So a level between such a charge and another joins two different defects. In charge 0 the atoms ended in different forms in HSE06 and r²SCAN, so part of their difference is one of structure.", "HSE06": 3.04, "HISS": 3.51, "r²SCAN": 3.31}, {"member": "0.7 Å into the In₀.₅Al₀.₅As from interface 1, the (001) interface of In₀.₅Ga₀.₅As under In₀.₅Al₀.₅As (at In106, which was bonded to four As)", "note": "In HSE06's charge +1 and 0 a neighbouring As has moved into the vacant site and left its own, which makes another defect. So a level between such a charge and another joins two different defects. In charge 0 the atoms ended in different forms in HSE06 and r²SCAN, so part of their difference is one of structure.", "HSE06": 3.26, "HISS": 3.72, "r²SCAN": 3.55}, {"member": "3.7 Å into the In₀.₅Al₀.₅As from interface 1, the (001) interface of In₀.₅Ga₀.₅As under In₀.₅Al₀.₅As (at In121, which was bonded to four As)", "note": "In HSE06's charge +1 a neighbouring As has moved into the vacant site and left its own, which makes another defect. So a level between such a charge and another joins two different defects.", "HSE06": 3.35, "HISS": 3.83, "r²SCAN": 3.65}, {"member": "6.6 Å into the In₀.₅Al₀.₅As from interface 1, the (001) interface of In₀.₅Ga₀.₅As under In₀.₅Al₀.₅As (at In138, which was bonded to four As)", "note": "In HSE06's charge +1 a neighbouring As has moved into the vacant site and left its own, which makes another defect. So a level between such a charge and another joins two different defects.", "HSE06": 3.36, "HISS": 3.84, "r²SCAN": 3.66}], "agreement": {"margin": 0.05, "all methods": {"on_each_member's_sign": {"agree": 6, "disagree": 0}, "on_each_pair's_order": {"agree": 13, "disagree": 0, "too_close_to_tell": 2}}, "HISS against HSE06": {"on_each_member's_sign": {"agree": 6, "disagree": 0}, "on_each_pair's_order": {"agree": 13, "disagree": 0, "too_close_to_tell": 2}, "mean_difference": 0.475, "mean_absolute_difference_as_percent_of_the_mean_size": 15.3, "mean_absolute_difference_in_changes_between_members_as_percent_of_their_mean_size": 2.8}, "r²SCAN against HSE06": {"on_each_member's_sign": {"agree": 6, "disagree": 0}, "on_each_pair's_order": {"agree": 13, "disagree": 0, "too_close_to_tell": 2}, "mean_difference": 0.277, "mean_absolute_difference_as_percent_of_the_mean_size": 8.9, "mean_absolute_difference_in_changes_between_members_as_percent_of_their_mean_size": 9.0}}}, {"quantity": "the formation energy of charge 0, in eV, with atoms exchanged with their elements", "methods_and_checks": ["Plane-wave PAW DFT, with waves that fade out about a cutoff of 510 eV and end at 561, the one k-point (¼, ¼, ¼) and 0.01 eV of Gaussian smearing. The meta-GGA r²SCAN and the screened hybrid HSE06 each relaxed all the atoms, at a fixed lattice. Each cell is a periodic stack of 200 to 350 atoms or so, and a charge's images are corrected for in a model of layered dielectrics. Each charge has the lowest form that a search found near that site with the charge kept at the defect. Where a level lies outside the stack's gap, one of its charges is only metastable, and may lie several eV over a form that gives its carrier to the bands. A layer's band edges are calculated apart, in the same functional on a k-mesh, and lined up by the potential at its inner atoms. They are the bulk material's, and lack a thin layer's confinement, though a monolayer's are those of the lone sheet. A crystal's have r²SCAN's shift from spin–orbit coupling, which nothing else has, and a glass's lie in the tails of its bands. Against 10 measured levels of dangling bonds at Si and SiC under SiO₂, HSE06 was 0.58 eV off on average (28% of the gap). That failed our check, as it did no better between like cases than predicting no change. On Si its +1/0 levels were on average 0.31 eV too low (28%), and its 0/−1 levels 0.13 eV too high (12%). On SiC those of a C adatom over a second-layer C, which may not be the measured centre, were 2.01 eV too high (62%). Against 46 measured levels of main-group defects in bulk crystals, placed in the middle of such stacks' channels, HSE06 gave a value for 43, and was 0.13 eV off on average (7% of the gap). That missed our marks, but beat predicting no change between like cases. Against 24 measured levels of transition metals placed likewise, HSE06 was 0.18 eV off on average (13% of the gap). That passed our check. Against 7 measured valence offsets of heterojunctions, HSE06 was 0.12 eV off on average (23% of their size). That missed our marks, but beat predicting no change between like cases. HSE06's isotropic hyperfine couplings were a median of 22% from 9 measured ones. That missed our marks, but beat predicting no change between like cases."], "members": [{"member": "8.1 Å into the In₀.₅Ga₀.₅As from interface 1, the (001) interface of In₀.₅Ga₀.₅As under In₀.₅Al₀.₅As (at In60, which was bonded to four As)", "note": "In HSE06's charge +3, +2, +1 and 0 a neighbouring As has moved into the vacant site and left its own, which makes another defect. So a level between such a charge and another joins two different defects. A cell of twice the area moves HSE06's energy of charge +1 by +0.16 eV, so the values aren't converged to better than that.", "HSE06": 3.57, "HISS": 4.3, "r²SCAN": 3.54}, {"member": "5.1 Å into the In₀.₅Ga₀.₅As from interface 1, the (001) interface of In₀.₅Ga₀.₅As under In₀.₅Al₀.₅As (at In76, which was bonded to four As)", "note": "In HSE06's charge +3, +2, +1 and 0 a neighbouring As has moved into the vacant site and left its own, which makes another defect. So a level between such a charge and another joins two different defects. A cell of twice the area moves HSE06's energy of charge +1 by +0.16 eV, so the values aren't converged to better than that.", "HSE06": 3.6, "HISS": 4.33, "r²SCAN": 3.58}, {"member": "2.2 Å into the In₀.₅Ga₀.₅As from interface 1, the (001) interface of In₀.₅Ga₀.₅As under In₀.₅Al₀.₅As (at In92, which was bonded to four As)", "note": "In HSE06's charge +3, +2, +1 and 0 a neighbouring As has moved into the vacant site and left its own, which makes another defect. So a level between such a charge and another joins two different defects. In charge 0 the atoms ended in different forms in HSE06 and r²SCAN, so part of their difference is one of structure.", "HSE06": 3.81, "HISS": 4.5, "r²SCAN": 3.77}, {"member": "0.7 Å into the In₀.₅Al₀.₅As from interface 1, the (001) interface of In₀.₅Ga₀.₅As under In₀.₅Al₀.₅As (at In106, which was bonded to four As)", "note": "In HSE06's charge +1 and 0 a neighbouring As has moved into the vacant site and left its own, which makes another defect. So a level between such a charge and another joins two different defects. In charge 0 the atoms ended in different forms in HSE06 and r²SCAN, so part of their difference is one of structure.", "HSE06": 4.01, "HISS": 4.69, "r²SCAN": 3.91}, {"member": "3.7 Å into the In₀.₅Al₀.₅As from interface 1, the (001) interface of In₀.₅Ga₀.₅As under In₀.₅Al₀.₅As (at In121, which was bonded to four As)", "note": "In HSE06's charge +1 a neighbouring As has moved into the vacant site and left its own, which makes another defect. So a level between such a charge and another joins two different defects.", "HSE06": 4.13, "HISS": 4.58, "r²SCAN": 3.97}, {"member": "6.6 Å into the In₀.₅Al₀.₅As from interface 1, the (001) interface of In₀.₅Ga₀.₅As under In₀.₅Al₀.₅As (at In138, which was bonded to four As)", "note": "In HSE06's charge +1 a neighbouring As has moved into the vacant site and left its own, which makes another defect. So a level between such a charge and another joins two different defects.", "HSE06": 4.14, "HISS": 4.58, "r²SCAN": 3.99}], "agreement": {"margin": 0.05, "all methods": {"on_each_member's_sign": {"agree": 6, "disagree": 0}, "on_each_pair's_order": {"agree": 11, "disagree": 2, "too_close_to_tell": 2}}, "HISS against HSE06": {"on_each_member's_sign": {"agree": 6, "disagree": 0}, "on_each_pair's_order": {"agree": 11, "disagree": 2, "too_close_to_tell": 2}, "mean_difference": 0.62, "mean_absolute_difference_as_percent_of_the_mean_size": 16.0, "mean_absolute_difference_in_changes_between_members_as_percent_of_their_mean_size": 49.6}, "r²SCAN against HSE06": {"on_each_member's_sign": {"agree": 6, "disagree": 0}, "on_each_pair's_order": {"agree": 13, "disagree": 0, "too_close_to_tell": 2}, "mean_difference": -0.0833, "mean_absolute_difference_as_percent_of_the_mean_size": 2.1, "mean_absolute_difference_in_changes_between_members_as_percent_of_their_mean_size": 24.1}}}, {"quantity": "the formation energy of charge −1, in eV, with atoms exchanged with their elements and the Fermi level at the valence edge of In₀.₅Ga₀.₅As", "methods_and_checks": ["Plane-wave PAW DFT, with waves that fade out about a cutoff of 510 eV and end at 561, the one k-point (¼, ¼, ¼) and 0.01 eV of Gaussian smearing. The meta-GGA r²SCAN and the screened hybrid HSE06 each relaxed all the atoms, at a fixed lattice. Each cell is a periodic stack of 200 to 350 atoms or so, and a charge's images are corrected for in a model of layered dielectrics. Each charge has the lowest form that a search found near that site with the charge kept at the defect. Where a level lies outside the stack's gap, one of its charges is only metastable, and may lie several eV over a form that gives its carrier to the bands. A layer's band edges are calculated apart, in the same functional on a k-mesh, and lined up by the potential at its inner atoms. They are the bulk material's, and lack a thin layer's confinement, though a monolayer's are those of the lone sheet. A crystal's have r²SCAN's shift from spin–orbit coupling, which nothing else has, and a glass's lie in the tails of its bands. Against 10 measured levels of dangling bonds at Si and SiC under SiO₂, HSE06 was 0.58 eV off on average (28% of the gap). That failed our check, as it did no better between like cases than predicting no change. On Si its +1/0 levels were on average 0.31 eV too low (28%), and its 0/−1 levels 0.13 eV too high (12%). On SiC those of a C adatom over a second-layer C, which may not be the measured centre, were 2.01 eV too high (62%). Against 46 measured levels of main-group defects in bulk crystals, placed in the middle of such stacks' channels, HSE06 gave a value for 43, and was 0.13 eV off on average (7% of the gap). That missed our marks, but beat predicting no change between like cases. Against 24 measured levels of transition metals placed likewise, HSE06 was 0.18 eV off on average (13% of the gap). That passed our check. Against 7 measured valence offsets of heterojunctions, HSE06 was 0.12 eV off on average (23% of their size). That missed our marks, but beat predicting no change between like cases. HSE06's isotropic hyperfine couplings were a median of 22% from 9 measured ones. That missed our marks, but beat predicting no change between like cases."], "members": [{"member": "8.1 Å into the In₀.₅Ga₀.₅As from interface 1, the (001) interface of In₀.₅Ga₀.₅As under In₀.₅Al₀.₅As (at In60, which was bonded to four As)", "note": "In HSE06's charge +3, +2, +1 and 0 a neighbouring As has moved into the vacant site and left its own, which makes another defect. So a level between such a charge and another joins two different defects. A cell of twice the area moves HSE06's energy of charge +1 by +0.16 eV, so the values aren't converged to better than that.", "HSE06": 3.9, "HISS": 4.58, "r²SCAN": 3.53}, {"member": "5.1 Å into the In₀.₅Ga₀.₅As from interface 1, the (001) interface of In₀.₅Ga₀.₅As under In₀.₅Al₀.₅As (at In76, which was bonded to four As)", "note": "In HSE06's charge +3, +2, +1 and 0 a neighbouring As has moved into the vacant site and left its own, which makes another defect. So a level between such a charge and another joins two different defects. A cell of twice the area moves HSE06's energy of charge +1 by +0.16 eV, so the values aren't converged to better than that.", "HSE06": 3.91, "HISS": 4.58, "r²SCAN": 3.54}, {"member": "2.2 Å into the In₀.₅Ga₀.₅As from interface 1, the (001) interface of In₀.₅Ga₀.₅As under In₀.₅Al₀.₅As (at In92, which was bonded to four As)", "note": "In HSE06's charge +3, +2, +1 and 0 a neighbouring As has moved into the vacant site and left its own, which makes another defect. So a level between such a charge and another joins two different defects. In charge 0 the atoms ended in different forms in HSE06 and r²SCAN, so part of their difference is one of structure.", "HSE06": 3.95, "HISS": 4.62, "r²SCAN": 3.6}, {"member": "0.7 Å into the In₀.₅Al₀.₅As from interface 1, the (001) interface of In₀.₅Ga₀.₅As under In₀.₅Al₀.₅As (at In106, which was bonded to four As)", "note": "In HSE06's charge +1 and 0 a neighbouring As has moved into the vacant site and left its own, which makes another defect. So a level between such a charge and another joins two different defects. In charge 0 the atoms ended in different forms in HSE06 and r²SCAN, so part of their difference is one of structure.", "HSE06": 4.05, "HISS": 4.73, "r²SCAN": 3.71}, {"member": "3.7 Å into the In₀.₅Al₀.₅As from interface 1, the (001) interface of In₀.₅Ga₀.₅As under In₀.₅Al₀.₅As (at In121, which was bonded to four As)", "note": "In HSE06's charge +1 a neighbouring As has moved into the vacant site and left its own, which makes another defect. So a level between such a charge and another joins two different defects.", "HSE06": 4.1, "HISS": 4.76, "r²SCAN": 3.78}, {"member": "6.6 Å into the In₀.₅Al₀.₅As from interface 1, the (001) interface of In₀.₅Ga₀.₅As under In₀.₅Al₀.₅As (at In138, which was bonded to four As)", "note": "In HSE06's charge +1 a neighbouring As has moved into the vacant site and left its own, which makes another defect. So a level between such a charge and another joins two different defects.", "HSE06": 4.11, "HISS": 4.77, "r²SCAN": 3.79}], "agreement": {"margin": 0.05, "all methods": {"on_each_member's_sign": {"agree": 6, "disagree": 0}, "on_each_pair's_order": {"agree": 9, "disagree": 0, "too_close_to_tell": 6}}, "HISS against HSE06": {"on_each_member's_sign": {"agree": 6, "disagree": 0}, "on_each_pair's_order": {"agree": 9, "disagree": 0, "too_close_to_tell": 6}, "mean_difference": 0.67, "mean_absolute_difference_as_percent_of_the_mean_size": 16.7, "mean_absolute_difference_in_changes_between_members_as_percent_of_their_mean_size": 9.3}, "r²SCAN against HSE06": {"on_each_member's_sign": {"agree": 6, "disagree": 0}, "on_each_pair's_order": {"agree": 10, "disagree": 0, "too_close_to_tell": 5}, "mean_difference": -0.345, "mean_absolute_difference_as_percent_of_the_mean_size": 8.6, "mean_absolute_difference_in_changes_between_members_as_percent_of_their_mean_size": 23.8}}}, {"quantity": "the formation energy of charge −2, in eV, with atoms exchanged with their elements and the Fermi level at the valence edge of In₀.₅Ga₀.₅As", "methods_and_checks": ["Plane-wave PAW DFT, with waves that fade out about a cutoff of 510 eV and end at 561, the one k-point (¼, ¼, ¼) and 0.01 eV of Gaussian smearing. The meta-GGA r²SCAN and the screened hybrid HSE06 each relaxed all the atoms, at a fixed lattice. Each cell is a periodic stack of 200 to 350 atoms or so, and a charge's images are corrected for in a model of layered dielectrics. Each charge has the lowest form that a search found near that site with the charge kept at the defect. Where a level lies outside the stack's gap, one of its charges is only metastable, and may lie several eV over a form that gives its carrier to the bands. A layer's band edges are calculated apart, in the same functional on a k-mesh, and lined up by the potential at its inner atoms. They are the bulk material's, and lack a thin layer's confinement, though a monolayer's are those of the lone sheet. A crystal's have r²SCAN's shift from spin–orbit coupling, which nothing else has, and a glass's lie in the tails of its bands. Against 10 measured levels of dangling bonds at Si and SiC under SiO₂, HSE06 was 0.58 eV off on average (28% of the gap). That failed our check, as it did no better between like cases than predicting no change. On Si its +1/0 levels were on average 0.31 eV too low (28%), and its 0/−1 levels 0.13 eV too high (12%). On SiC those of a C adatom over a second-layer C, which may not be the measured centre, were 2.01 eV too high (62%). Against 46 measured levels of main-group defects in bulk crystals, placed in the middle of such stacks' channels, HSE06 gave a value for 43, and was 0.13 eV off on average (7% of the gap). That missed our marks, but beat predicting no change between like cases. Against 24 measured levels of transition metals placed likewise, HSE06 was 0.18 eV off on average (13% of the gap). That passed our check. Against 7 measured valence offsets of heterojunctions, HSE06 was 0.12 eV off on average (23% of their size). That missed our marks, but beat predicting no change between like cases. HSE06's isotropic hyperfine couplings were a median of 22% from 9 measured ones. That missed our marks, but beat predicting no change between like cases."], "members": [{"member": "8.1 Å into the In₀.₅Ga₀.₅As from interface 1, the (001) interface of In₀.₅Ga₀.₅As under In₀.₅Al₀.₅As (at In60, which was bonded to four As)", "note": "In HSE06's charge +3, +2, +1 and 0 a neighbouring As has moved into the vacant site and left its own, which makes another defect. So a level between such a charge and another joins two different defects. A cell of twice the area moves HSE06's energy of charge +1 by +0.16 eV, so the values aren't converged to better than that.", "HSE06": 4.26, "HISS": 5.13, "r²SCAN": 3.73}, {"member": "5.1 Å into the In₀.₅Ga₀.₅As from interface 1, the (001) interface of In₀.₅Ga₀.₅As under In₀.₅Al₀.₅As (at In76, which was bonded to four As)", "note": "In HSE06's charge +3, +2, +1 and 0 a neighbouring As has moved into the vacant site and left its own, which makes another defect. So a level between such a charge and another joins two different defects. A cell of twice the area moves HSE06's energy of charge +1 by +0.16 eV, so the values aren't converged to better than that.", "HSE06": 4.27, "HISS": 5.14, "r²SCAN": 3.74}, {"member": "2.2 Å into the In₀.₅Ga₀.₅As from interface 1, the (001) interface of In₀.₅Ga₀.₅As under In₀.₅Al₀.₅As (at In92, which was bonded to four As)", "note": "In HSE06's charge +3, +2, +1 and 0 a neighbouring As has moved into the vacant site and left its own, which makes another defect. So a level between such a charge and another joins two different defects. In charge 0 the atoms ended in different forms in HSE06 and r²SCAN, so part of their difference is one of structure.", "HSE06": 4.32, "HISS": 5.19, "r²SCAN": 3.81}, {"member": "0.7 Å into the In₀.₅Al₀.₅As from interface 1, the (001) interface of In₀.₅Ga₀.₅As under In₀.₅Al₀.₅As (at In106, which was bonded to four As)", "note": "In HSE06's charge +1 and 0 a neighbouring As has moved into the vacant site and left its own, which makes another defect. So a level between such a charge and another joins two different defects. In charge 0 the atoms ended in different forms in HSE06 and r²SCAN, so part of their difference is one of structure.", "HSE06": 4.43, "HISS": 5.29, "r²SCAN": 3.93}, {"member": "3.7 Å into the In₀.₅Al₀.₅As from interface 1, the (001) interface of In₀.₅Ga₀.₅As under In₀.₅Al₀.₅As (at In121, which was bonded to four As)", "note": "In HSE06's charge +1 a neighbouring As has moved into the vacant site and left its own, which makes another defect. So a level between such a charge and another joins two different defects.", "HSE06": 4.49, "HISS": 5.35, "r²SCAN": 4.0}, {"member": "6.6 Å into the In₀.₅Al₀.₅As from interface 1, the (001) interface of In₀.₅Ga₀.₅As under In₀.₅Al₀.₅As (at In138, which was bonded to four As)", "note": "In HSE06's charge +1 a neighbouring As has moved into the vacant site and left its own, which makes another defect. So a level between such a charge and another joins two different defects.", "HSE06": 4.5, "HISS": 5.36, "r²SCAN": 4.02}], "agreement": {"margin": 0.05, "all methods": {"on_each_member's_sign": {"agree": 6, "disagree": 0}, "on_each_pair's_order": {"agree": 12, "disagree": 0, "too_close_to_tell": 3}}, "HISS against HSE06": {"on_each_member's_sign": {"agree": 6, "disagree": 0}, "on_each_pair's_order": {"agree": 12, "disagree": 0, "too_close_to_tell": 3}, "mean_difference": 0.865, "mean_absolute_difference_as_percent_of_the_mean_size": 19.8, "mean_absolute_difference_in_changes_between_members_as_percent_of_their_mean_size": 4.6}, "r²SCAN against HSE06": {"on_each_member's_sign": {"agree": 6, "disagree": 0}, "on_each_pair's_order": {"agree": 12, "disagree": 0, "too_close_to_tell": 3}, "mean_difference": -0.507, "mean_absolute_difference_as_percent_of_the_mean_size": 11.6, "mean_absolute_difference_in_changes_between_members_as_percent_of_their_mean_size": 19.3}}}, {"quantity": "the formation energy of charge −3, in eV, with atoms exchanged with their elements and the Fermi level at the valence edge of In₀.₅Ga₀.₅As", "methods_and_checks": ["Plane-wave PAW DFT, with waves that fade out about a cutoff of 510 eV and end at 561, the one k-point (¼, ¼, ¼) and 0.01 eV of Gaussian smearing. The meta-GGA r²SCAN and the screened hybrid HSE06 each relaxed all the atoms, at a fixed lattice. Each cell is a periodic stack of 200 to 350 atoms or so, and a charge's images are corrected for in a model of layered dielectrics. Each charge has the lowest form that a search found near that site with the charge kept at the defect. Where a level lies outside the stack's gap, one of its charges is only metastable, and may lie several eV over a form that gives its carrier to the bands. A layer's band edges are calculated apart, in the same functional on a k-mesh, and lined up by the potential at its inner atoms. They are the bulk material's, and lack a thin layer's confinement, though a monolayer's are those of the lone sheet. A crystal's have r²SCAN's shift from spin–orbit coupling, which nothing else has, and a glass's lie in the tails of its bands. Against 10 measured levels of dangling bonds at Si and SiC under SiO₂, HSE06 was 0.58 eV off on average (28% of the gap). That failed our check, as it did no better between like cases than predicting no change. On Si its +1/0 levels were on average 0.31 eV too low (28%), and its 0/−1 levels 0.13 eV too high (12%). On SiC those of a C adatom over a second-layer C, which may not be the measured centre, were 2.01 eV too high (62%). Against 46 measured levels of main-group defects in bulk crystals, placed in the middle of such stacks' channels, HSE06 gave a value for 43, and was 0.13 eV off on average (7% of the gap). That missed our marks, but beat predicting no change between like cases. Against 24 measured levels of transition metals placed likewise, HSE06 was 0.18 eV off on average (13% of the gap). That passed our check. Against 7 measured valence offsets of heterojunctions, HSE06 was 0.12 eV off on average (23% of their size). That missed our marks, but beat predicting no change between like cases. HSE06's isotropic hyperfine couplings were a median of 22% from 9 measured ones. That missed our marks, but beat predicting no change between like cases."], "members": [{"member": "8.1 Å into the In₀.₅Ga₀.₅As from interface 1, the (001) interface of In₀.₅Ga₀.₅As under In₀.₅Al₀.₅As (at In60, which was bonded to four As)", "note": "In HSE06's charge +3, +2, +1 and 0 a neighbouring As has moved into the vacant site and left its own, which makes another defect. So a level between such a charge and another joins two different defects. A cell of twice the area moves HSE06's energy of charge +1 by +0.16 eV, so the values aren't converged to better than that.", "HSE06": 4.86, "HISS": 5.95, "r²SCAN": 4.15}, {"member": "5.1 Å into the In₀.₅Ga₀.₅As from interface 1, the (001) interface of In₀.₅Ga₀.₅As under In₀.₅Al₀.₅As (at In76, which was bonded to four As)", "note": "In HSE06's charge +3, +2, +1 and 0 a neighbouring As has moved into the vacant site and left its own, which makes another defect. So a level between such a charge and another joins two different defects. A cell of twice the area moves HSE06's energy of charge +1 by +0.16 eV, so the values aren't converged to better than that.", "HSE06": 4.87, "HISS": 5.96, "r²SCAN": 4.16}, {"member": "2.2 Å into the In₀.₅Ga₀.₅As from interface 1, the (001) interface of In₀.₅Ga₀.₅As under In₀.₅Al₀.₅As (at In92, which was bonded to four As)", "note": "In HSE06's charge +3, +2, +1 and 0 a neighbouring As has moved into the vacant site and left its own, which makes another defect. So a level between such a charge and another joins two different defects. In charge 0 the atoms ended in different forms in HSE06 and r²SCAN, so part of their difference is one of structure.", "HSE06": 4.94, "HISS": 6.02, "r²SCAN": 4.24}, {"member": "0.7 Å into the In₀.₅Al₀.₅As from interface 1, the (001) interface of In₀.₅Ga₀.₅As under In₀.₅Al₀.₅As (at In106, which was bonded to four As)", "note": "In HSE06's charge +1 and 0 a neighbouring As has moved into the vacant site and left its own, which makes another defect. So a level between such a charge and another joins two different defects. In charge 0 the atoms ended in different forms in HSE06 and r²SCAN, so part of their difference is one of structure.", "HSE06": 5.06, "HISS": 6.14, "r²SCAN": 4.38}, {"member": "3.7 Å into the In₀.₅Al₀.₅As from interface 1, the (001) interface of In₀.₅Ga₀.₅As under In₀.₅Al₀.₅As (at In121, which was bonded to four As)", "note": "In HSE06's charge +1 a neighbouring As has moved into the vacant site and left its own, which makes another defect. So a level between such a charge and another joins two different defects.", "HSE06": 5.14, "HISS": 6.22, "r²SCAN": 4.47}, {"member": "6.6 Å into the In₀.₅Al₀.₅As from interface 1, the (001) interface of In₀.₅Ga₀.₅As under In₀.₅Al₀.₅As (at In138, which was bonded to four As)", "note": "In HSE06's charge +1 a neighbouring As has moved into the vacant site and left its own, which makes another defect. So a level between such a charge and another joins two different defects.", "HSE06": 5.16, "HISS": 6.24, "r²SCAN": 4.49}], "agreement": {"margin": 0.05, "all methods": {"on_each_member's_sign": {"agree": 6, "disagree": 0}, "on_each_pair's_order": {"agree": 13, "disagree": 0, "too_close_to_tell": 2}}, "HISS against HSE06": {"on_each_member's_sign": {"agree": 6, "disagree": 0}, "on_each_pair's_order": {"agree": 13, "disagree": 0, "too_close_to_tell": 2}, "mean_difference": 1.08, "mean_absolute_difference_as_percent_of_the_mean_size": 21.6, "mean_absolute_difference_in_changes_between_members_as_percent_of_their_mean_size": 3.3}, "r²SCAN against HSE06": {"on_each_member's_sign": {"agree": 6, "disagree": 0}, "on_each_pair's_order": {"agree": 13, "disagree": 0, "too_close_to_tell": 2}, "mean_difference": -0.69, "mean_absolute_difference_as_percent_of_the_mean_size": 13.8, "mean_absolute_difference_in_changes_between_members_as_percent_of_their_mean_size": 14.0}}}, {"quantity": "the level +1/−1, in eV over the valence edge of In₀.₅Ga₀.₅As", "methods_and_checks": ["Plane-wave PAW DFT, with waves that fade out about a cutoff of 510 eV and end at 561, the one k-point (¼, ¼, ¼) and 0.01 eV of Gaussian smearing. The meta-GGA r²SCAN and the screened hybrid HSE06 each relaxed all the atoms, at a fixed lattice. Each cell is a periodic stack of 200 to 350 atoms or so, and a charge's images are corrected for in a model of layered dielectrics. Each charge has the lowest form that a search found near that site with the charge kept at the defect. Where a level lies outside the stack's gap, one of its charges is only metastable, and may lie several eV over a form that gives its carrier to the bands. A layer's band edges are calculated apart, in the same functional on a k-mesh, and lined up by the potential at its inner atoms. They are the bulk material's, and lack a thin layer's confinement, though a monolayer's are those of the lone sheet. A crystal's have r²SCAN's shift from spin–orbit coupling, which nothing else has, and a glass's lie in the tails of its bands. Against 10 measured levels of dangling bonds at Si and SiC under SiO₂, HSE06 was 0.58 eV off on average (28% of the gap). That failed our check, as it did no better between like cases than predicting no change. On Si its +1/0 levels were on average 0.31 eV too low (28%), and its 0/−1 levels 0.13 eV too high (12%). On SiC those of a C adatom over a second-layer C, which may not be the measured centre, were 2.01 eV too high (62%). Against 46 measured levels of main-group defects in bulk crystals, placed in the middle of such stacks' channels, HSE06 gave a value for 43, and was 0.13 eV off on average (7% of the gap). That missed our marks, but beat predicting no change between like cases. Against 24 measured levels of transition metals placed likewise, HSE06 was 0.18 eV off on average (13% of the gap). That passed our check. Against 7 measured valence offsets of heterojunctions, HSE06 was 0.12 eV off on average (23% of their size). That missed our marks, but beat predicting no change between like cases. HSE06's isotropic hyperfine couplings were a median of 22% from 9 measured ones. That missed our marks, but beat predicting no change between like cases."], "members": [{"member": "2.2 Å into the In₀.₅Ga₀.₅As from interface 1, the (001) interface of In₀.₅Ga₀.₅As under In₀.₅Al₀.₅As (at In92, which was bonded to four As)", "note": "In HSE06's charge +3, +2, +1 and 0 a neighbouring As has moved into the vacant site and left its own, which makes another defect. So a level between such a charge and another joins two different defects. In charge 0 the atoms ended in different forms in HSE06 and r²SCAN, so part of their difference is one of structure.", "HSE06": 0.45, "HISS": 0.55, "TASK": 0.22}, {"member": "0.7 Å into the In₀.₅Al₀.₅As from interface 1, the (001) interface of In₀.₅Ga₀.₅As under In₀.₅Al₀.₅As (at In106, which was bonded to four As)", "note": "In HSE06's charge +1 and 0 a neighbouring As has moved into the vacant site and left its own, which makes another defect. So a level between such a charge and another joins two different defects. In charge 0 the atoms ended in different forms in HSE06 and r²SCAN, so part of their difference is one of structure.", "HSE06": 0.4, "HISS": 0.5, "r²SCAN": 0.08}, {"member": "3.7 Å into the In₀.₅Al₀.₅As from interface 1, the (001) interface of In₀.₅Ga₀.₅As under In₀.₅Al₀.₅As (at In121, which was bonded to four As)", "note": "In HSE06's charge +1 a neighbouring As has moved into the vacant site and left its own, which makes another defect. So a level between such a charge and another joins two different defects.", "HSE06": 0.37, "HISS": 0.46, "TASK": 0.03, "r²SCAN": 0.06}, {"member": "6.6 Å into the In₀.₅Al₀.₅As from interface 1, the (001) interface of In₀.₅Ga₀.₅As under In₀.₅Al₀.₅As (at In138, which was bonded to four As)", "note": "In HSE06's charge +1 a neighbouring As has moved into the vacant site and left its own, which makes another defect. So a level between such a charge and another joins two different defects.", "HSE06": 0.37, "HISS": 0.47, "TASK": 0.03, "r²SCAN": 0.07}]}]}